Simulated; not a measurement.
{"series": "Sharp joins of Al3Sc and Cu", "what_changes": "their faces or their orientation, and with those the strains of the match", "about": "These values are gathered from the members' own records, and the series may have further members that aren't given here. A pair of members is compared in the methods that have both. The methods disagree on it if two put it in opposite orders, each by more than any stated margin, and it's otherwise too close to tell if one is within that margin. Signs are counted likewise. A percentage is null where the mean size is within the margin. Agreement between methods doesn't show that they're right.", "quantities": [{"quantity": "the specific resistance at 300 K, in fΩ m²", "methods_and_checks": ["Landauer transmission at zero bias between perfect leads, by plane-wave DFT, with every method on one structure. The value is 1/G − (1/G₁ + 1/G₂)/2, where G₁ and G₂ are the ballistic conductances of the two leads alone. This method missed its lab check. On sharp joins of 27 pairs of elemental metals, the main method differed from the resistances measured in cold, mostly sputtered multilayers by a factor of 1.8 on average, with 16 too high, and several off by over threefold. A magnet counted by a quarter of the sum of its two spins' resistances. Without the 4 pairs that mix most in those samples the mean factor was 1.6. Where two pairs' measurements differ by over 75%, it ordered them rightly 83% of the time. Through a layer of h-BN it was many orders of magnitude under the one measurement, whose transferred sheet may not have been in clean contact. We found no usable measurement for a conducting liner, a residue or a compound's join."], "members": [{"member": "Cu(001) | Al-terminated Al3Sc(001)", "note": "13:5 cells of Cu:Al3Sc, with their closest rows 15° apart and strains of up to 0.1%. Other forms, in r²SCAN: 1.54 (0.01 J/m² higher).", "r²SCAN": 1.73, "PBEsol": 1.69, "LAK": 1.76}, {"member": "Cu(111) | Al3Sc(111)", "note": "16:3 cells of Cu:Al3Sc, with their closest rows 30° apart and strains of up to 0.5%. Other forms, in r²SCAN: 1.52 (0.01 J/m² higher).", "r²SCAN": 1.59, "PBEsol": 1.6, "LAK": 1.6}], "agreement": {"margin": 0.02, "all methods": {"on_each_member's_sign": {"agree": 2, "disagree": 0}, "on_each_pair's_order": {"agree": 1, "disagree": 0}}, "PBEsol against r²SCAN": {"on_each_member's_sign": {"agree": 2, "disagree": 0}, "on_each_pair's_order": {"agree": 1, "disagree": 0}, "mean_difference": -0.015, "mean_absolute_difference_as_percent_of_the_mean_size": 1.5, "mean_absolute_difference_in_changes_between_members_as_percent_of_their_mean_size": 35.7}, "LAK against r²SCAN": {"on_each_member's_sign": {"agree": 2, "disagree": 0}, "on_each_pair's_order": {"agree": 1, "disagree": 0}, "mean_difference": 0.02, "mean_absolute_difference_as_percent_of_the_mean_size": 1.2, "mean_absolute_difference_in_changes_between_members_as_percent_of_their_mean_size": 14.3}}}, {"quantity": "the work of adhesion (the least, where several interfaces were parted), in J/m²", "methods_and_checks": ["Plane-wave DFT, at 0 K, with the other methods as single points. Works of adhesion missed our lab check, on 12 similar pairs, nearly all with Cu. Clean cells at 0 K differed from the measurements, most of which were made hot, by 99% of their size on average (10 too high)."], "members": [{"member": "Cu(001) | Al-terminated Al3Sc(001)", "note": "13:5 cells of Cu:Al3Sc, with their closest rows 15° apart and strains of up to 0.1%.", "r²SCAN": 2.78, "PBEsol": 2.91, "RPBE": 2.19}, {"member": "Cu(111) | Al3Sc(111)", "note": "16:3 cells of Cu:Al3Sc, with their closest rows 30° apart and strains of up to 0.5%.", "r²SCAN": 2.57, "PBEsol": 2.73, "RPBE": 1.98}], "agreement": {"margin": 0.05, "all methods": {"on_each_member's_sign": {"agree": 2, "disagree": 0}, "on_each_pair's_order": {"agree": 1, "disagree": 0}}, "PBEsol against r²SCAN": {"on_each_member's_sign": {"agree": 2, "disagree": 0}, "on_each_pair's_order": {"agree": 1, "disagree": 0}, "mean_difference": 0.145, "mean_absolute_difference_as_percent_of_the_mean_size": 5.4, "mean_absolute_difference_in_changes_between_members_as_percent_of_their_mean_size": 14.3}, "RPBE against r²SCAN": {"on_each_member's_sign": {"agree": 2, "disagree": 0}, "on_each_pair's_order": {"agree": 1, "disagree": 0}, "mean_difference": -0.59, "mean_absolute_difference_as_percent_of_the_mean_size": 22.1, "mean_absolute_difference_in_changes_between_members_as_percent_of_their_mean_size": 0.0}}}]}